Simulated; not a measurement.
{"subject": "Diffusion of S in place of Al, with one Al vacancy, along the coincidence interface of NiAl(110) with O-terminated α-quartz SiO2(0001)", "series": ["Vacancies, alone or with a guest, diffusing along the coincidence interface of NiAl(110) with O-terminated α-quartz SiO2(0001), in which the moving element changes", "Diffusion of S in place of Al, with one Al vacancy, along interfaces of NiAl (CsCl type), in which the liner or cap changes"], "method": "Plane-wave PAW r²SCAN, at a cutoff of 540 eV, with no spin–orbit coupling, zero-point energy, tunnelling or entropy. The periodic cell has 320 sites and one defect, 8.6 Å from its images. Its size is fixed, as are the atoms at its second interface, 12.1 Å away through the NiAl and 10.9 Å on the other side. The perfect crystal's cell has 128 sites, and meshes that are about as dense. A learned potential proposed the defect's forms and the hops between them, some of several atoms at once, from 4.5 Å into the NiAl, where heights are negative, to 1.0 Å beyond the interface. The guest wasn't tried on the sites of the SiO2 or inside that, where it may lie lower. An optimiser of ours then relaxed on r²SCAN's forces the forms that might be lowest, and the forms and saddles of the lowest routes, aiming at 0.03 eV/Å, on 2 k-points and with a Gaussian smearing of 0.25 eV. Those runs had no spin. It passed by those of the host's hops that the potential, corrected by the case's DFT results, put about 0.3 eV or more under their route's top. For some lesser hop it found only a path that stays under the route's top, and no saddle. Hops in which atoms pass from site to site in a ring round the cell, or that take an antisite about half its width from the rest of the defect, were left out. Each relaxed hop was traced from end to end, in steps that move no atom by more than about 1 Å, so a short one may have no points but its ends and its top. No frequencies were calculated. Each energy is a single point on 14 k-points, with a search for lower electronic states, extrapolated from a smearing of 0.15 eV. There the program solves a few k-points and interpolates to the rest, and the search's trials take a coarser mesh. The other methods are such single points on r²SCAN's deciding structures, on 14 k-points, scaled to their own volume of NiAl: PBEsol (510 eV, lengths × 0.9993) and RPBE (510 eV, lengths × 1.0186). Lengths, charges and moments are r²SCAN's. A route is a chain of hops that carries S on without end, at least partly along the named direction, and its migration barrier is its highest point over that defect's lowest form. A guest and its vacancy or extra atom travel together, within about half the cell's width, so routes on which they part are left out. Of the host's atoms only Al was sent from site to site, so forms and routes with antisites weren't sought, though any that turned up count. They could raise or lower the barrier. Each migration barrier counts from the lowest state in its own cell, so where the interface binds the mover it can have a higher one than the crystal and still carry more.", "known_errors": "In random cases without a gap, a second search, twice as hard and on another potential, changed the easiest direction's value by 0.03 eV on average (2% of the mean value), and by over 0.1 eV in 4 of 32, and the other direction's by 0.02 eV on average (1% of the mean value), and by over 0.1 eV in 3 of 32. In tests, mostly of metals' grain boundaries, a new search in a cell of about twice the area changed the easiest direction's value by 0.15 eV on average (8% of the mean value), and by over 0.1 eV in 7 of 12, and the other direction's by 0.13 eV on average (6% of the mean value), and by over 0.1 eV in 3 of 11. One ordered boundary or interface at 0 K isn't a real one, which is more disordered and has many routes. ", "lab_check": "This sort missed its lab check, of activation energies along wires' interfaces. Differences between liners or caps were off by 0.39 eV, or 128% of their measured size. Real liners and caps are often amorphous, and ours are crystals.", "clean_interface": {"method": "r²SCAN", "surface_cells_of_wire_and_partner": [15, 8], "angle_between_their_shortest_lattice_vectors_deg": 30.0, "wire_strain_percent": 0, "partner_principal_strains_percent": [2.9, 0.8], "wire_thickness_A": 12.1, "partner_thickness_A": 10.9, "wire_atoms_in_a_full_layer": 30, "wire_atoms_added_at_the_interface": 4, "wires_outer_layers": [{"atoms": 5, "spacing_from_the_partners_first_layer_A": 0.46}, {"atoms": 29, "spacing_from_the_partners_first_layer_A": 2.39}], "pairs_across_the_interface": {"Al-O": {"shortest_A": 1.72, "within_2.24_A": {"pairs_per_nm2": 14.4, "mean_A": 1.88}}, "Al-Si": {"shortest_A": 2.82}, "Ni-O": {"shortest_A": 2.18, "within_2.28_A": {"pairs_per_nm2": 1.1, "mean_A": 2.21}}, "Ni-Si": {"shortest_A": 3.21}}, "work_of_separation_J_m2": 5.68, "parted_face": "The faces keep the interface's own arrangement or number of atoms, so they aren't both perfect.", "work_of_adhesion_against_a_perfect_face_J_m2": 5.0, "work_of_parting_one_layer_within_the_wire_J_m2": 3.37, "bonds_that_the_partners_bare_face_formed_A": {"O-O": [1.44, 1.61, 1.61, 1.61, 1.61, 1.62, 1.62]}, "partner": "Every layer of it has distorted, by 0.31 to 1.19 Å.", "found_by": "learned potentials' searches over translations and the number of the wire's formula units, with the lowest forms relaxed in r²SCAN. The orientation and termination were chosen, and the interface was kept sharp.", "antisites": "The clean interface already has Ni on sites of the crystal's Al (1.3 to 1.6 Å from the plane). Sites here are named by their atoms in the clean cell. So a guest or vacancy in such an atom's place is really on the other sublattice, and its binding includes that antisite's removal, while the other element in its place restores the crystal's order."}, "doubts": ["Some of these results are doubtful; see the notes after them."], "in_the_perfect_crystal": [{"defect": "S in place of Al, with one Al vacancy", "searched": {"PET-MAD": {"starts": 20, "forms": 5, "paths": 10}, "r²SCAN": {"forms": 3, "paths": 2}}, "forms": [{"form": "A", "S": {"neighbours_A": {"Ni": [2.13, 2.21, 2.22, 2.28]}, "next_atom_beyond_those_A": 2.7, "Voronoi_volume_A3": 13.8, "from_the_nearest_Al_site_A": 0.99, "Bader_charge_e": -0.81}, "antisites": ["Ni on Al, 2.5 Å from the empty site"], "atoms_between_sites": ["S"], "element_of_the_empty_site": "Ni", "emptiest_Al_site_before_it_was_emptied": {"neighbours_A": {"Ni": [2.48, 2.48, 2.48, 2.48, 2.48, 2.48, 2.48, 2.48], "Al": [2.86, 2.86, 2.86, 2.86, 2.86, 2.86]}, "next_atom_beyond_those_A": 4.05, "Voronoi_volume_A3": 11.7}, "nearest_atom_to_that_site_now_A": 0.12, "S_to_that_A": 2.03, "host_atoms_well_off_their_sites": 1, "over_the_lowest_form_eV": {"r²SCAN": 0.0}}, {"form": "B", "S": {"neighbours_A": {"Ni": [2.21, 2.21, 2.23, 2.24]}, "next_atom_beyond_those_A": 2.74, "Voronoi_volume_A3": 12.2, "from_the_nearest_Al_site_A": 0.45, "Bader_charge_e": -0.72}, "emptiest_Al_site_before_it_was_emptied": {"neighbours_A": {"Ni": [2.48, 2.48, 2.48, 2.48, 2.48, 2.48, 2.48, 2.48], "Al": [2.86, 2.86, 2.86, 2.86, 2.86, 2.86]}, "next_atom_beyond_those_A": 4.05, "Voronoi_volume_A3": 11.7}, "nearest_atom_to_that_site_now_A": 2.42, "S_to_that_A": 2.42, "over_the_lowest_form_eV": {"r²SCAN": 0.62}}, {"form": "C", "S": {"neighbours_A": {"Ni": [2.22, 2.23, 2.4, 2.43, 2.45, 2.47], "Al": [2.71, 2.72]}, "next_atom_beyond_those_A": 2.81, "Voronoi_volume_A3": 11.6, "from_the_nearest_Al_site_A": 0.34, "Bader_charge_e": -0.83}, "emptiest_Al_site_before_it_was_emptied": {"neighbours_A": {"Ni": [2.48, 2.48, 2.48, 2.48, 2.48, 2.48, 2.48, 2.48], "Al": [2.86, 2.86, 2.86, 2.86, 2.86, 2.86]}, "next_atom_beyond_those_A": 4.05, "Voronoi_volume_A3": 11.7}, "nearest_atom_to_that_site_now_A": 2.45, "S_to_that_A": 3.71, "over_the_lowest_form_eV": {"r²SCAN": 1.19}}], "main_hops": [{"hop": 1, "between_forms": ["B", "B"], "atoms_that_move_A": [["S", 1.98]], "S_at_the_top": {"neighbours_A": {"Ni": [2.12, 2.12, 2.13, 2.13]}, "next_atom_beyond_those_A": 3.17, "Voronoi_volume_A3": 14.5, "Bader_charge_e": -0.62}, "top_over_its_two_ends_eV": {"r²SCAN": [0.31, 0.31]}, "top_over_the_lowest_form_eV": {"r²SCAN": 0.94}}, {"hop": 2, "between_forms": ["B", "C"], "atoms_that_move_A": [["Al", 2.8]], "Al_at_the_top": {"neighbours_A": {"Ni": [2.26, 2.26, 2.36, 2.36], "S": [2.55]}, "next_atom_beyond_those_A": 3.01, "Voronoi_volume_A3": 15.3, "Bader_charge_e": 1.91}, "top_over_its_two_ends_eV": {"r²SCAN": [1.7, 1.13]}, "top_over_the_lowest_form_eV": {"r²SCAN": 2.32}}], "lowest_route_in_any_direction": {"hops_in_a_repeat": 5, "repeat_A": 2.86, "highest_hop": 2, "migration_barrier_eV": {"r²SCAN": 2.32, "PBEsol": 2.18, "RPBE": 1.93}}}], "at_the_interface": [{"defect": "S in place of Al, with one Al vacancy", "searched": {"PET-MAD": {"starts": 292, "forms": 427, "paths": 339}, "r²SCAN": {"forms": 107, "paths": 18, "further_tops_looked_at": 9}}, "forms": [{"form": "A", "S": {"height_A": -1.66, "neighbours_A": {"Ni": [2.1, 2.21, 2.23]}, "next_atom_beyond_those_A": 2.52, "Voronoi_volume_A3": 14.9, "from_the_nearest_Al_site_A": 1.9, "Bader_charge_e": -0.97}, "antisites": ["Ni on Al, 2.4 Å from the empty site", "Ni on Al, 4.6 Å from the empty site", "S on Ni, 2.9 Å from the empty site"], "element_of_the_empty_site": "Ni", "emptiest_Al_site_before_it_was_emptied": {"height_A": -3.34, "neighbours_A": {"Ni": [2.31, 2.42, 2.44, 2.45, 2.45, 2.47, 2.49, 2.51], "Al": [2.78, 2.85, 2.92, 2.93, 3.0, 3.04]}, "next_atom_beyond_those_A": 3.95, "Voronoi_volume_A3": 11.5}, "nearest_atom_to_that_site_now_A": 0.46, "S_to_that_A": 2.59, "host_atoms_well_off_their_sites": 2, "over_the_lowest_form_eV": {"r²SCAN": 0.0}}, {"form": "B", "S": {"height_A": -1.43, "neighbours_A": {"Ni": [2.23, 2.24, 2.27, 2.33, 2.42, 2.64], "Al": [2.78]}, "next_atom_beyond_those_A": 2.86, "Voronoi_volume_A3": 14.1, "from_the_nearest_Al_site_A": 0.34}, "emptiest_Al_site_before_it_was_emptied": {"height_A": -3.3, "neighbours_A": {"Ni": [2.34, 2.37, 2.46, 2.47, 2.48, 2.51, 2.53, 2.56, 2.77], "Al": [2.81, 2.82, 2.87, 2.9, 2.96]}, "next_atom_beyond_those_A": 3.99, "Voronoi_volume_A3": 11.5}, "nearest_atom_to_that_site_now_A": 1.94, "S_to_that_A": 2.83, "over_the_lowest_form_eV": {"r²SCAN": 2.03}}, {"form": "C", "S": {"height_A": -1.94, "neighbours_A": {"Ni": [2.07, 2.15, 2.16, 2.23]}, "next_atom_beyond_those_A": 2.64, "Voronoi_volume_A3": 13.3, "from_the_nearest_Al_site_A": 1.55, "moment_muB": 0.03}, "emptiest_Al_site_before_it_was_emptied": {"height_A": -0.93, "neighbours_A": {"O": [1.91, 2.0]}, "next_atom_beyond_those_A": 2.55, "Voronoi_volume_A3": 12.9}, "nearest_atom_to_that_site_now_A": 1.34, "S_to_that_A": 3.38, "host_atoms_well_off_their_sites": 1, "over_the_lowest_form_eV": {"r²SCAN": 2.46}}, {"form": "D", "S": {"height_A": -1.09, "neighbours_A": {"Ni": [2.11, 2.18, 2.22, 2.34], "Al": [2.33]}, "next_atom_beyond_those_A": 2.77, "Voronoi_volume_A3": 13.1, "from_the_nearest_Al_site_A": 1.39, "moment_muB": 0.03}, "antisites": ["Ni on Al, 2.5 Å from the empty site"], "atoms_between_sites": ["Al", "S"], "element_of_the_empty_site": "Ni", "emptiest_Al_site_before_it_was_emptied": {"height_A": -1.17, "neighbours_A": {"O": [1.92]}, "next_atom_beyond_those_A": 2.42, "Voronoi_volume_A3": 13.6}, "nearest_atom_to_that_site_now_A": 2.04, "S_to_that_A": 4.8, "host_atoms_well_off_their_sites": 2, "over_the_lowest_form_eV": {"r²SCAN": 2.68}}, {"form": "E", "S": {"height_A": -1.88, "neighbours_A": {"Ni": [2.09, 2.13, 2.13, 2.15, 2.17]}, "next_atom_beyond_those_A": 2.89, "Voronoi_volume_A3": 12.3, "from_the_nearest_Al_site_A": 0.85, "moment_muB": 0.03}, "emptiest_Al_site_before_it_was_emptied": {"height_A": -3.54, "neighbours_A": {"Ni": [2.36, 2.4, 2.43, 2.46, 2.48, 2.49, 2.51, 2.53], "Al": [2.73, 2.74, 2.79, 2.91]}, "next_atom_beyond_those_A": 3.04, "Voronoi_volume_A3": 11.5}, "nearest_atom_to_that_site_now_A": 2.08, "S_to_that_A": 2.22, "host_atoms_well_off_their_sites": 2, "over_the_lowest_form_eV": {"r²SCAN": 2.71}}, {"form": "F", "S": {"height_A": -1.79, "neighbours_A": {"Ni": [2.15, 2.21, 2.26, 2.27, 2.32, 2.36]}, "next_atom_beyond_those_A": 2.72, "Voronoi_volume_A3": 12.2, "from_the_nearest_Al_site_A": 0.67, "moment_muB": 0.01}, "emptiest_Al_site_before_it_was_emptied": {"height_A": -3.34, "neighbours_A": {"Ni": [2.31, 2.42, 2.44, 2.45, 2.45, 2.47, 2.49, 2.51], "Al": [2.78, 2.85, 2.92, 2.93, 3.0, 3.04]}, "next_atom_beyond_those_A": 3.95, "Voronoi_volume_A3": 11.5}, "nearest_atom_to_that_site_now_A": 2.26, "S_to_that_A": 2.6, "host_atoms_well_off_their_sites": 2, "over_the_lowest_form_eV": {"r²SCAN": 3.21}}, {"form": "G", "S": {"height_A": -1.99, "neighbours_A": {"Ni": [2.11, 2.18, 2.19, 2.2, 2.4], "Al": [2.47]}, "next_atom_beyond_those_A": 2.8, "Voronoi_volume_A3": 12.9, "from_the_nearest_Al_site_A": 0.86, "moment_muB": 0.04}, "emptiest_Al_site_before_it_was_emptied": {"height_A": -3.34, "neighbours_A": {"Ni": [2.31, 2.42, 2.44, 2.45, 2.45, 2.47, 2.49, 2.51], "Al": [2.78, 2.85, 2.92, 2.93, 3.0, 3.04]}, "next_atom_beyond_those_A": 3.95, "Voronoi_volume_A3": 11.5}, "nearest_atom_to_that_site_now_A": 2.27, "S_to_that_A": 2.72, "host_atoms_well_off_their_sites": 2, "over_the_lowest_form_eV": {"r²SCAN": 3.51}}], "main_hops": [{"hop": 1, "between_forms": ["B", "C"], "atoms_that_move_A": [["Al", 2.97], ["S", 2.66], ["Ni", 1.36], ["O", 0.98]], "S_at_the_top": {"height_A": -2.03, "neighbours_A": {"Ni": [2.09, 2.15, 2.22, 2.29], "Al": [2.27]}, "next_atom_beyond_those_A": 2.91, "Voronoi_volume_A3": 14.0}, "top_over_its_two_ends_eV": {"r²SCAN": [1.46, 1.02]}, "top_over_the_lowest_form_eV": {"r²SCAN": 3.49}}, {"hop": 2, "between_forms": ["one that isn't listed", "one that isn't listed"], "atoms_that_move_A": [["S", 3.2], ["Ni", 2.47]], "S_at_the_top": {"height_A": -1.54, "neighbours_A": {"Ni": [2.09, 2.19, 2.42, 2.62, 2.65], "Al": [2.34, 2.47]}, "next_atom_beyond_those_A": 2.85, "Voronoi_volume_A3": 14.0}, "top_over_the_lowest_form_eV": {"r²SCAN": 3.51}}, {"hop": 3, "between_forms": ["F", "D"], "atoms_that_move_A": [["Al", 2.79], ["Ni", 1.69], ["S", 1.68]], "S_at_the_top": {"height_A": -1.24, "neighbours_A": {"Ni": [2.14, 2.17, 2.2, 2.27], "Al": [2.36]}, "next_atom_beyond_those_A": 2.79, "Voronoi_volume_A3": 13.2, "moment_muB": 0.03}, "top_over_its_two_ends_eV": {"r²SCAN": [0.79, 1.32]}, "top_over_the_lowest_form_eV": {"r²SCAN": 4.0}}, {"hop": 4, "between_forms": ["E", "G"], "atoms_that_move_A": [["Al", 3.02], ["Al", 2.79], ["Ni", 1.24]], "Al_at_the_top": {"height_A": -4.16, "neighbours_A": {"Ni": [2.24, 2.28, 2.45, 2.49], "S": [2.57], "Al": [2.82]}, "next_atom_beyond_those_A": 2.86, "Voronoi_volume_A3": 15.5, "moment_muB": -0.0}, "top_over_its_two_ends_eV": {"r²SCAN": [2.04, 1.24]}, "top_over_the_lowest_form_eV": {"r²SCAN": 4.75}}], "lowest_route_along_[001]": {"hops_in_a_repeat": 19, "repeat_A": {"[001]": 8.59, "[1-10]": 0.0}, "highest_hop": 2, "migration_barrier_eV": {"r²SCAN": 3.51, "PBEsol": 3.87, "RPBE": 2.95}}, "lowest_route_along_[1-10]": {"hops_in_a_repeat": 51, "repeat_A": {"[001]": 0.0, "[1-10]": 20.25}, "highest_hop": 4, "migration_barrier_eV": {"r²SCAN": 4.75, "PBEsol": 4.76, "RPBE": 4.28}}}], "result": {"in the perfect crystal": {"migration_barrier_eV": {"r²SCAN": 2.32, "PBEsol": 2.18, "RPBE": 1.93}}, "along [001]": {"migration_barrier_eV": {"r²SCAN": 3.51, "PBEsol": 3.87, "RPBE": 2.95}}, "along [1-10]": {"migration_barrier_eV": {"r²SCAN": 4.75, "PBEsol": 4.76, "RPBE": 4.28}}, "segregation_energy_eV_negative_if_bound": {"r²SCAN": -3.41, "PBEsol": -3.12, "RPBE": -2.95}, "easiest_top_over_the_lowest_state_in_the_perfect_crystal_eV": {"r²SCAN": 0.1, "PBEsol": 0.75, "RPBE": -0.01}, "easiest_direction_less_the_perfect_crystal_eV": {"r²SCAN": 1.19, "PBEsol": 1.69, "RPBE": 1.02}, "agreement": "The methods agree on the sign. In r²SCAN, PBEsol and RPBE the migration barrier is higher along the interface. They span 0.67 eV, or 40% of the largest.", "with_the_segregation_energy_counted": {"about": "That difference plus the segregation energy is the change in the activation energy of the flux that this defect carries, while it's dilute and in equilibrium with the perfect crystal. A strongly bound one soon fills its sites, and then gains less. Another defect may carry more.", "easiest_direction_less_the_perfect_crystal_eV": {"r²SCAN": -2.22, "PBEsol": -1.43, "RPBE": -1.94}, "agreement": "The methods agree on the sign. In r²SCAN, PBEsol and RPBE that flux has a lower activation energy along the interface. They span 0.79 eV, or 36% of the largest."}, "log10_rates": {"about": "The common logarithm of (kT/h) exp(−E/kT), per second, with that migration barrier as E. The prefactor is assumed, and entropies and correlation are left out, so it may be off by a few powers of ten. It's for a defect that is already there.", "at_100_C": {"easiest direction": {"r²SCAN": -34.5, "PBEsol": -39.4, "RPBE": -27.0, "spread": 12.4}, "perfect crystal": {"r²SCAN": -18.4, "PBEsol": -16.6, "RPBE": -13.2, "spread": 5.2}}, "at_400_C": {"easiest direction": {"r²SCAN": -13.1, "PBEsol": -15.8, "RPBE": -8.9, "spread": 6.9}, "perfect crystal": {"r²SCAN": -4.2, "PBEsol": -3.2, "RPBE": -1.3, "spread": 2.9}}}}, "structures": {"of": "S in place of Al, with one Al vacancy, at the interface, relaxed in r²SCAN", "cell_A": [[8.5906, 0.0, 0.0], [0.0, 20.2483, 0.0], [-0.2055, -1.1179, 22.9978]], "interface_at_z_A": 11.5, "symbols": "Ni Ni Ni Ni Ni Ni Ni Ni Ni Ni Ni Ni Ni Ni Ni Si Si Si Si Si Si Si Si O O O O O O O O O O O O O O O O Al Al Al Al Al Al Al Al Al Al Al Al Al Al Al Ni Ni Ni Ni Ni Ni Ni Ni Ni Ni Ni Ni Ni Ni Ni Ni Ni Ni Ni Ni Ni Ni Ni Ni Ni Ni Ni Ni Ni Ni Ni Ni Ni Ni Ni Ni Ni Ni Ni Ni Ni Ni Ni Ni Ni Ni Ni Ni Ni Ni Ni Ni Ni Ni Ni Ni Ni Ni Ni Ni Ni Ni Ni Ni Ni Ni Ni Ni Ni Ni Ni Ni Ni Ni Ni O O O O O O O O O O O O O O O O Si Si Si Si Si Si Si Si O O O O O O O O O O O O O O O O Si Si Si Si Si Si Si Si O O O O O O O O O O O O O O O O Si Si Si Si Si Si Si Si O O O O O O O O O O O O O O O O Si Si Si Si Si Si Si Si O O O O O O O O O O O O O O O O Ni Ni Al Al Al Al Al Al Al Al Al Al Al Al Al Al Al Al Al Al Al Al Al Al Al Al Al Al Al Al Al Al Al Al Al Al Al Al Al Al Al Al Al Al Al Al Al Al Al Al Al Al Al Al Al Al Al Al Al Al Al Al Al Al Al Al Al Al Al Al Al Al Al Al Al Al Al S", "lowest_form_A": [[7.41, 20.07, 0.19], [7.31, 3.6, 0.29], [7.67, 7.64, 0.39], [7.73, 11.6, 0.33], [7.57, 15.77, 0.08], [1.77, 19.88, 0.2], [2.13, 4.27, 0.26], [1.57, 7.4, 0.3], [1.76, 11.62, 0.53], [1.49, 14.75, 22.98], [4.41, 19.92, 0.24], [4.51, 3.78, 0.38], [3.17, 9.55, 0.44], [4.38, 11.6, 0.14], [4.62, 15.63, 0.08], [6.15, -0.82, 20.42], [6.05, 14.71, 20.44], [5.92, 9.85, 20.38], [5.83, 4.63, 20.53], [1.69, 17.09, 20.41], [1.72, 12.2, 20.11], [1.8, 7.1, 20.4], [1.35, 2.23, 20.61], [6.41, 18.18, 21.43], [6.56, 13.49, 21.38], [6.09, 8.53, 21.29], [6.87, 3.85, 21.57], [2.34, 15.92, 21.35], [2.2, 10.68, 20.13], [2.33, 6.0, 21.45], [1.42, 0.97, 21.67], [5.23, 15.69, 21.45], [5.42, 11.06, 21.35], [4.89, 5.3, 21.72], [5.48, 0.41, 21.19], [1.46, 12.82, 21.64], [1.16, 8.38, 21.2], [1.01, 3.58, 21.42], [0.73, 17.83, 21.5], [0.32, 1.73, 0.01], [-0.1, 4.44, 22.55], [0.33, 8.46, 22.94], [0.19, 12.48, 23.0], [0.07, 16.78, 22.88], [2.83, 0.67, 22.97], [3.29, 5.0, 22.6], [2.36, 9.73, 21.54], [2.89, 12.56, 22.99], [3.01, 16.68, 22.89], [5.64, 0.66, 22.92], [6.07, 5.73, 0.18], [5.98, 9.55, 0.02], [5.87, 12.32, 22.56], [5.81, 16.92, 22.61], [7.42, 1.65, 2.01], [7.55, 5.66, 2.07], [7.48, 9.66, 2.05], [7.43, 13.74, 1.93], [7.37, 17.82, 1.76], [1.72, 1.56, 2.07], [1.77, 5.71, 2.18], [1.69, 9.73, 2.32], [1.74, 13.72, 2.1], [1.74, 17.77, 1.9], [4.57, 1.61, 2.08], [4.49, 5.68, 2.06], [4.72, 9.73, 2.2], [4.7, 13.73, 1.82], [4.66, 17.79, 1.84], [7.49, 3.63, 4.12], [7.44, 7.66, 4.1], [7.45, 11.76, 4.29], [7.45, 15.76, 4.0], [7.45, 19.82, 4.06], [1.68, 3.62, 4.18], [1.8, 7.69, 4.17], [1.73, 11.73, 4.3], [1.74, 15.78, 3.92], [1.68, 19.82, 4.08], [4.59, 3.62, 4.18], [4.61, 7.67, 4.08], [4.65, 11.73, 4.24], [4.61, 15.76, 4.0], [4.6, 19.82, 4.06], [7.49, 5.66, 6.14], [7.46, 9.72, 6.17], [7.54, 13.78, 6.21], [7.47, 17.76, 5.95], [7.47, 1.58, 6.2], [1.71, 5.67, 6.18], [1.74, 9.72, 6.24], [1.69, 13.72, 6.34], [1.72, 17.81, 5.87], [1.68, 1.58, 6.19], [4.61, 5.61, 6.16], [4.63, 9.7, 6.2], [4.51, 13.79, 6.06], [4.57, 17.8, 5.99], [4.61, 1.6, 6.15], [7.44, 7.64, 8.1], [7.28, 11.7, 8.39], [7.64, 15.75, 7.94], [7.46, 19.76, 8.14], [7.56, 3.57, 8.28], [1.78, 7.68, 8.14], [1.9, 11.72, 8.37], [1.72, 15.65, 8.24], [1.73, 19.8, 8.22], [1.72, 3.6, 8.3], [4.61, 7.62, 8.15], [4.62, 11.66, 8.32], [4.41, 15.78, 8.04], [4.56, 19.75, 8.05], [4.54, 3.57, 8.15], [7.42, 9.53, 10.04], [5.88, 13.83, 8.05], [7.49, 17.78, 9.77], [7.4, 1.61, 10.2], [0.3, 7.6, 10.06], [1.72, 9.66, 10.06], [0.24, 13.63, 8.59], [1.68, 17.73, 9.93], [1.84, 1.55, 10.06], [1.77, 5.62, 10.03], [4.74, 9.54, 10.04], [6.08, 15.74, 9.8], [5.93, 19.68, 10.16], [4.55, 1.54, 10.01], [4.67, 5.66, 9.96], [4.68, 17.15, 12.69], [4.54, 12.3, 11.64], [4.99, 6.84, 13.16], [4.51, 1.72, 13.18], [0.24, 15.27, 11.93], [0.49, 9.49, 13.07], [0.66, 4.19, 12.32], [0.36, -0.47, 12.3], [7.3, 17.31, 12.82], [7.72, 11.49, 11.71], [7.08, 5.6, 12.3], [7.15, 1.39, 12.55], [3.29, 14.59, 11.68], [2.77, 7.95, 12.29], [3.65, 4.12, 12.26], [2.96, 19.17, 12.48], [8.28, 16.11, 13.15], [8.19, 10.81, 13.16], [8.36, 5.2, 13.18], [8.31, 0.63, 13.34], [3.99, 13.53, 12.66], [3.84, 7.84, 13.53], [4.04, 3.17, 13.52], [4.06, 18.41, 13.4], [5.26, 19.53, 13.69], [5.22, 14.21, 13.48], [4.44, 9.28, 13.96], [5.31, 4.19, 13.95], [1.05, 17.18, 13.63], [0.43, 12.01, 13.87], [0.63, 6.63, 13.69], [0.81, 1.68, 13.9], [7.65, 15.15, 14.3], [6.82, 10.44, 13.92], [7.81, 4.61, 14.6], [7.66, -0.15, 14.62], [2.98, 12.75, 13.72], [3.0, 7.22, 14.77], [2.94, 3.08, 14.7], [3.32, 17.94, 14.77], [6.17, -0.56, 15.07], [6.17, 14.58, 14.75], [5.74, 9.69, 14.85], [6.33, 4.43, 15.23], [1.84, 17.38, 15.1], [1.8, 12.21, 14.71], [1.46, 6.96, 15.16], [1.73, 2.1, 15.16], [6.14, 18.28, 15.83], [6.34, 13.22, 15.59], [6.32, 8.36, 15.58], [6.22, 3.12, 16.14], [1.77, 15.92, 15.69], [2.07, 10.78, 15.47], [1.42, 5.67, 16.1], [2.22, 0.7, 15.81], [5.52, 15.71, 15.73], [5.31, 10.76, 15.97], [5.86, 5.75, 16.01], [5.48, 0.59, 15.95], [1.56, 13.31, 15.87], [0.94, 8.33, 15.84], [0.97, 2.99, 16.28], [1.15, 18.49, 16.03], [5.78, 16.97, 16.71], [5.74, 12.15, 16.65], [6.07, 7.2, 16.69], [5.68, 1.83, 16.95], [1.59, 14.67, 16.7], [1.55, 9.68, 16.56], [1.24, 4.38, 17.08], [1.71, -0.45, 16.83], [4.43, 17.21, 17.58], [4.39, 12.69, 17.35], [4.77, 7.53, 17.58], [4.26, 2.2, 17.64], [0.2, 14.8, 17.52], [0.36, 10.28, 17.48], [-0.11, 4.65, 17.93], [0.47, 0.1, 17.68], [7.07, 16.75, 17.66], [6.9, 11.92, 17.74], [7.39, 7.08, 17.63], [6.77, 1.43, 18.05], [2.88, 14.77, 17.67], [2.82, 9.27, 17.45], [2.58, 4.21, 18.01], [2.98, -0.84, 17.72], [8.14, 15.9, 18.52], [8.05, 11.14, 18.53], [7.95, 5.99, 18.68], [8.05, 0.75, 18.75], [3.85, 13.74, 18.44], [3.86, 8.55, 18.44], [3.6, 3.17, 18.74], [3.88, 18.38, 18.58], [5.21, 19.06, 19.15], [5.11, 14.41, 19.16], [4.82, 9.61, 19.2], [4.84, 3.89, 19.5], [0.8, 16.76, 19.09], [0.37, 12.28, 19.24], [0.65, 6.56, 19.43], [0.19, 1.95, 19.53], [7.41, 15.32, 19.82], [7.34, 10.2, 19.64], [6.74, 5.64, 19.69], [7.59, -0.4, 19.78], [2.93, 13.08, 19.57], [3.05, 7.68, 19.55], [2.77, 2.33, 19.83], [2.97, 17.89, 19.82], [4.58, 17.69, 9.74], [7.41, 5.53, 10.14], [0.36, 3.66, 2.04], [0.37, 7.71, 2.27], [0.28, 11.73, 2.34], [0.32, 15.74, 1.96], [0.27, 19.83, 2.05], [3.12, 3.6, 2.25], [3.2, 7.74, 2.06], [3.25, 11.7, 2.27], [3.18, 15.74, 1.94], [3.12, 19.82, 2.12], [6.0, 3.66, 2.21], [6.0, 7.66, 2.08], [6.05, 11.72, 2.09], [6.05, 15.76, 1.98], [6.0, 19.87, 2.06], [0.32, 5.65, 4.14], [0.29, 9.71, 4.23], [0.3, 13.76, 4.15], [0.26, 17.78, 3.91], [0.28, 1.6, 4.1], [3.17, 5.65, 4.17], [3.2, 9.71, 4.21], [3.16, 13.75, 4.1], [3.19, 17.78, 3.94], [3.14, 1.59, 4.14], [6.03, 5.64, 4.11], [6.07, 9.72, 4.16], [6.03, 13.75, 4.07], [6.03, 17.78, 3.96], [6.04, 1.6, 4.12], [0.31, 7.68, 6.15], [0.29, 11.77, 6.4], [0.37, 15.76, 6.01], [0.28, 19.81, 6.11], [0.3, 3.62, 6.22], [3.19, 7.67, 6.16], [3.19, 11.73, 6.26], [3.1, 15.76, 6.02], [3.14, 19.82, 6.08], [3.12, 3.61, 6.17], [6.03, 7.66, 6.12], [6.02, 11.83, 6.29], [6.01, 15.71, 6.08], [6.03, 19.8, 6.08], [6.07, 3.6, 6.18], [0.28, 9.68, 8.2], [0.35, 17.76, 7.93], [0.28, 1.55, 8.25], [0.28, 5.67, 8.22], [3.21, 9.66, 8.2], [3.23, 13.71, 8.25], [3.07, 17.76, 7.94], [3.15, 1.55, 8.11], [3.15, 5.62, 8.15], [6.05, 9.65, 8.13], [6.04, 17.71, 7.95], [6.05, 1.5, 8.18], [6.09, 5.59, 8.11], [0.31, 11.61, 10.22], [0.22, 15.75, 10.22], [0.14, -0.44, 10.32], [0.41, 3.56, 10.63], [0.94, 8.08, 12.2], [3.33, 11.44, 10.39], [3.25, 15.79, 10.37], [3.32, -0.56, 10.42], [3.25, 3.63, 10.5], [3.15, 7.63, 10.42], [6.04, 11.56, 10.72], [6.04, 17.44, 11.62], [5.54, 0.83, 12.1], [5.97, 3.56, 10.08], [6.12, 7.58, 10.23], [5.27, 5.38, 12.28], [1.4, 18.32, 12.14], [-1.6, 13.73, 9.84]], "top_of_the_easiest_route_A": [[7.41, 20.07, 0.19], [7.31, 3.6, 0.29], [7.67, 7.64, 0.39], [7.73, 11.6, 0.33], [7.57, 15.77, 0.08], [1.77, 19.88, 0.2], [2.13, 4.27, 0.26], [1.57, 7.4, 0.3], [1.76, 11.62, 0.53], [1.49, 14.75, 22.98], [4.41, 19.92, 0.24], [4.51, 3.78, 0.38], [3.17, 9.55, 0.44], [4.38, 11.6, 0.14], [4.62, 15.63, 0.08], [6.15, -0.82, 20.42], [6.05, 14.71, 20.44], [5.92, 9.85, 20.38], [5.83, 4.63, 20.53], [1.69, 17.09, 20.41], [1.72, 12.2, 20.11], [1.8, 7.1, 20.4], [1.35, 2.23, 20.61], [6.41, 18.18, 21.43], [6.56, 13.49, 21.38], [6.09, 8.53, 21.29], [6.87, 3.85, 21.57], [2.34, 15.92, 21.35], [2.2, 10.68, 20.13], [2.33, 6.0, 21.45], [1.42, 0.97, 21.67], [5.23, 15.69, 21.45], [5.42, 11.06, 21.35], [4.89, 5.3, 21.72], [5.48, 0.41, 21.19], [1.46, 12.82, 21.64], [1.16, 8.38, 21.2], [1.01, 3.58, 21.42], [0.73, 17.83, 21.5], [0.32, 1.73, 0.01], [-0.1, 4.44, 22.55], [0.33, 8.46, 22.94], [0.19, 12.48, 23.0], [0.07, 16.78, 22.88], [2.83, 0.67, 22.97], [3.29, 5.0, 22.6], [2.36, 9.73, 21.54], [2.89, 12.56, 22.99], [3.01, 16.68, 22.89], [5.64, 0.66, 22.92], [6.07, 5.73, 0.18], [5.98, 9.55, 0.02], [5.87, 12.32, 22.56], [5.81, 16.92, 22.61], [7.42, 1.66, 1.99], [7.55, 5.67, 2.07], [7.47, 9.67, 2.06], [7.42, 13.74, 1.91], [7.37, 17.82, 1.76], [1.72, 1.57, 2.05], [1.76, 5.71, 2.17], [1.7, 9.74, 2.33], [1.75, 13.72, 2.1], [1.73, 17.78, 1.9], [4.56, 1.62, 2.05], [4.49, 5.68, 2.06], [4.7, 9.73, 2.21], [4.7, 13.74, 1.83], [4.66, 17.8, 1.83], [7.49, 3.66, 4.1], [7.44, 7.68, 4.11], [7.46, 11.74, 4.28], [7.46, 15.76, 4.0], [7.46, 19.82, 4.03], [1.68, 3.64, 4.15], [1.8, 7.7, 4.17], [1.74, 11.74, 4.3], [1.74, 15.76, 3.95], [1.67, 19.82, 4.05], [4.58, 3.63, 4.14], [4.58, 7.68, 4.08], [4.65, 11.74, 4.25], [4.62, 15.78, 3.97], [4.6, 19.82, 4.03], [7.48, 5.68, 6.1], [7.46, 9.67, 6.12], [7.48, 13.78, 6.19], [7.49, 17.8, 5.96], [7.48, 1.64, 6.12], [1.71, 5.7, 6.16], [1.77, 9.73, 6.32], [1.73, 13.74, 6.18], [1.7, 17.82, 5.9], [1.66, 1.62, 6.1], [4.57, 5.64, 6.14], [4.56, 9.73, 6.27], [4.63, 13.78, 6.16], [4.58, 17.84, 5.96], [4.59, 1.66, 6.08], [7.4, 7.68, 7.96], [7.37, 11.95, 8.41], [7.55, 15.86, 8.03], [7.46, 19.88, 8.09], [7.55, 3.66, 8.21], [1.72, 7.75, 8.23], [1.84, 11.88, 8.48], [1.79, 15.83, 8.14], [1.69, 19.89, 8.16], [1.7, 3.7, 8.28], [4.62, 7.74, 8.18], [4.63, 11.74, 8.2], [4.51, 15.88, 7.98], [4.57, 19.87, 7.97], [4.51, 3.67, 8.09], [7.05, 8.93, 11.65], [7.55, 14.08, 10.05], [7.43, 17.93, 9.76], [7.37, 1.68, 10.01], [0.06, 7.75, 10.08], [0.25, 9.78, 8.31], [1.87, 13.93, 10.09], [1.78, 17.9, 10.02], [1.8, 1.65, 10.0], [1.66, 5.76, 10.03], [4.85, 9.68, 9.98], [5.98, 15.98, 9.85], [5.9, 19.81, 10.13], [4.56, 1.69, 9.88], [4.65, 5.66, 9.91], [4.34, 17.17, 12.5], [4.1, 12.37, 11.86], [4.94, 6.81, 13.09], [4.44, 1.64, 13.07], [-0.12, 15.35, 11.78], [0.77, 9.36, 13.24], [0.65, 4.14, 12.33], [0.2, -0.42, 12.27], [7.02, 17.36, 12.88], [8.66, 11.62, 12.02], [7.03, 5.47, 12.32], [7.08, 1.52, 12.72], [2.95, 14.72, 11.86], [2.76, 7.97, 12.12], [3.64, 4.1, 12.26], [2.61, 19.1, 13.13], [8.01, 16.14, 13.1], [8.45, 10.68, 13.29], [8.32, 5.11, 13.19], [8.2, 0.63, 13.4], [3.61, 13.55, 12.84], [3.8, 7.84, 13.41], [4.01, 3.1, 13.5], [3.82, 18.22, 13.65], [5.1, 19.16, 13.96], [4.84, 14.26, 13.66], [4.45, 9.26, 13.84], [5.28, 4.1, 13.96], [0.81, 17.05, 13.64], [0.17, 11.66, 14.54], [0.6, 6.55, 13.68], [0.75, 1.6, 13.99], [7.41, 15.08, 14.15], [6.9, 10.07, 13.51], [7.79, 4.53, 14.63], [7.56, -0.26, 14.6], [2.57, 12.86, 13.91], [2.93, 7.25, 14.64], [2.92, 2.98, 14.69], [3.24, 17.33, 14.87], [6.09, -0.64, 15.17], [5.97, 14.63, 14.76], [5.8, 9.63, 14.66], [6.3, 4.39, 15.23], [1.65, 17.14, 15.12], [1.66, 12.09, 15.02], [1.46, 6.91, 15.14], [1.73, 2.01, 15.2], [6.16, 18.39, 16.18], [6.26, 13.34, 15.67], [6.3, 8.35, 15.53], [6.2, 3.15, 16.23], [1.36, 15.73, 15.79], [2.23, 10.67, 15.6], [1.48, 5.6, 16.06], [2.23, 0.63, 15.85], [5.48, 15.84, 15.71], [5.49, 10.84, 15.66], [5.84, 5.76, 15.93], [5.43, 0.65, 15.88], [1.48, 13.09, 16.25], [0.94, 8.24, 15.9], [1.0, 2.93, 16.32], [1.13, 18.41, 15.97], [5.8, 16.95, 16.83], [5.79, 12.12, 16.6], [6.09, 7.19, 16.64], [5.68, 1.81, 16.96], [1.55, 14.55, 16.88], [1.58, 9.57, 16.62], [1.28, 4.34, 17.07], [1.72, -0.56, 16.81], [4.5, 17.08, 17.78], [4.43, 12.53, 17.39], [4.83, 7.48, 17.6], [4.28, 2.13, 17.7], [0.28, 14.63, 17.86], [0.41, 10.19, 17.54], [-0.06, 4.64, 17.93], [0.52, -0.02, 17.72], [7.15, 16.6, 17.64], [6.95, 11.82, 17.65], [7.42, 7.04, 17.57], [6.82, 1.34, 17.99], [2.99, 14.74, 17.58], [2.84, 9.12, 17.5], [2.62, 4.19, 18.0], [3.01, -1.0, 17.64], [8.18, 15.86, 18.62], [8.07, 11.09, 18.52], [7.97, 5.98, 18.66], [8.09, 0.7, 18.74], [3.89, 13.67, 18.41], [3.91, 8.48, 18.48], [3.62, 3.15, 18.76], [3.9, 18.33, 18.63], [5.2, 19.1, 19.16], [5.17, 14.33, 19.14], [4.83, 9.59, 19.2], [4.86, 3.88, 19.51], [0.82, 16.8, 19.08], [0.35, 12.24, 19.27], [0.66, 6.59, 19.41], [0.22, 1.92, 19.51], [7.41, 15.42, 19.95], [7.34, 10.18, 19.64], [6.76, 5.63, 19.68], [7.6, -0.41, 19.8], [2.91, 13.1, 19.54], [3.11, 7.63, 19.61], [2.78, 2.33, 19.86], [2.97, 17.93, 19.88], [4.51, 17.86, 9.68], [7.44, 5.52, 10.13], [0.36, 3.67, 2.02], [0.37, 7.73, 2.26], [0.28, 11.73, 2.33], [0.32, 15.74, 1.97], [0.27, 19.83, 2.03], [3.11, 3.6, 2.24], [3.19, 7.75, 2.06], [3.26, 11.71, 2.27], [3.17, 15.75, 1.94], [3.12, 19.82, 2.11], [6.0, 3.68, 2.19], [6.0, 7.67, 2.08], [6.05, 11.72, 2.09], [6.06, 15.76, 1.98], [6.0, 19.87, 2.04], [0.31, 5.68, 4.13], [0.31, 9.72, 4.23], [0.29, 13.76, 4.12], [0.27, 17.78, 3.91], [0.27, 1.62, 4.05], [3.16, 5.67, 4.15], [3.19, 9.73, 4.24], [3.21, 13.76, 4.1], [3.18, 17.78, 3.93], [3.13, 1.6, 4.1], [6.01, 5.66, 4.09], [6.05, 9.72, 4.18], [6.04, 13.75, 4.05], [6.04, 17.8, 3.94], [6.03, 1.62, 4.07], [0.34, 7.73, 6.17], [0.29, 11.68, 6.42], [0.34, 15.78, 6.04], [0.28, 19.84, 6.07], [0.3, 3.67, 6.17], [3.17, 7.7, 6.2], [3.17, 11.76, 6.27], [3.14, 15.79, 6.0], [3.13, 19.86, 6.03], [3.1, 3.65, 6.14], [5.98, 7.68, 6.08], [6.07, 11.78, 6.26], [6.03, 15.79, 6.04], [6.04, 19.86, 6.02], [6.05, 3.65, 6.14], [0.35, 13.85, 8.21], [0.35, 17.86, 7.98], [0.29, 1.64, 8.16], [0.25, 5.75, 8.19], [3.04, 9.77, 8.43], [3.24, 13.84, 8.18], [3.08, 17.88, 7.9], [3.12, 1.64, 8.03], [3.11, 5.72, 8.15], [6.12, 9.74, 8.06], [5.97, 13.9, 8.31], [6.03, 17.85, 7.92], [6.03, 1.61, 8.06], [6.08, 5.66, 8.07], [0.32, 12.04, 10.38], [0.33, 16.06, 10.19], [0.12, -0.31, 10.33], [0.39, 3.59, 10.62], [0.9, 7.94, 12.24], [3.56, 11.91, 10.28], [3.4, 16.28, 11.09], [3.29, -0.36, 10.13], [3.21, 3.72, 10.47], [3.2, 7.66, 10.31], [5.89, 17.79, 11.63], [5.6, 1.09, 11.9], [5.97, 3.63, 10.02], [6.09, 7.54, 10.12], [5.23, 5.33, 12.26], [1.29, 18.4, 12.25], [-1.15, 10.1, 9.95]]}, "notes_on_the_results": {"doubts": ["For S in place of Al, with one Al vacancy, at the interface: its lowest form has an atom on another element's site, and might come apart. Such forms weren't sought systematically, so other cells may have one that was missed. In r²SCAN, at the relaxations' settings, it lies 1.43 eV under the lowest relaxed form with none, from which its barriers would be that much lower. The relaxed hops of its routes don't pass that form, so its barriers assume equilibrium between the forms, and leaving it may take more.", "For S in place of Al, with one Al vacancy, at the interface: its route along [001] passes a form with an atom on another element's site, and such routes weren't sought systematically.", "For S in place of Al, with one Al vacancy, at the interface: its route along [1-10] passes a form with an atom on another element's site, and such routes weren't sought systematically.", "For S in place of Al, with one Al vacancy, at the interface: its highest hop along [1-10] moves 3 atoms at once, by 7.0 Å in all, in a cell only 8.6 Å wide, so its barrier may depend on that width.", "For S in place of Al, with one Al vacancy, in the perfect crystal: its lowest form has an atom on another element's site, and might come apart. Such forms weren't sought systematically, so other cells may have one that was missed. In r²SCAN, at the relaxations' settings, it lies 0.62 eV under the lowest relaxed form with none, from which its barriers would be that much lower. Its routes don't pass that form, so its barriers assume equilibrium between the forms, and leaving it may take more.", "At the interface a lone Al vacancy's lowest form has antisites in r²SCAN. Those weren't sought systematically beside the guest, so the pair may be only metastable, and its values don't compare with that vacancy's.", "In the perfect crystal a lone Al vacancy's lowest form has antisites in r²SCAN. Those weren't sought systematically beside the guest, so the pair may be only metastable, and its values don't compare with that vacancy's."]}, "run_times": ["search for forms and paths on the learned potential PET-MAD (319 atoms): 35,670 s on 16 vCPUs (AMD EPYC).", "r²SCAN relaxations of forms, paths and saddles in the DFT code, 23 runs (319 atoms): 32 to 503 s each on one H100.", "force constants on the learned potential PET-MAD, from which DFT's optimiser starts, 20 runs (319 atoms): 172 to 1,709 s each on 8 vCPUs (AMD EPYC, AMD EPYC 9755, Intel Xeon).", "search for forms and paths on the learned potential PET-MAD, 12 runs (127 to 319 atoms): 2 to 8,418 s each on 8 vCPUs (AMD EPYC, AMD EPYC 9755, Intel Xeon).", "r²SCAN single point, with a search for lower electronic states, in the DFT code, 16 runs (127 to 319 atoms): 38 to 171 s each on one H100.", "PBEsol stresses of the perfect crystal, for its lattice, in the DFT code (2 atoms): 5 s on 16 vCPUs (AMD EPYC).", "PBEsol single point, with a search for lower electronic states, in the DFT code, 6 runs (127 to 319 atoms): 21 to 45 s each on one H100.", "RPBE stresses of the perfect crystal, for its lattice, in the DFT code (2 atoms): 7 s on 16 vCPUs (AMD EPYC).", "RPBE single point, with a search for lower electronic states, in the DFT code, 6 runs (127 to 319 atoms): 22 to 52 s each on one H100.", "r²SCAN single point, with a search for lower electronic states, in the DFT code, 2 runs (128 to 320 atoms): 32 to 96 s each on one H200.", "PBEsol single point, with a search for lower electronic states, in the DFT code, 2 runs (128 to 320 atoms): 19 to 37 s each on one H200.", "RPBE single point, with a search for lower electronic states, in the DFT code, 2 runs (128 to 320 atoms): 20 to 40 s each on one H200.", "r²SCAN relaxations of forms, paths and saddles in the DFT code, 5 runs (127 atoms): 302 to 786 s each on 8 vCPUs (AMD EPYC 9755)."]}